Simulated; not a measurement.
{"formula": "Cu8O7", "space_group": "Cm", "property": "phonon spectrum", "method": {"name": "harmonic phonons by finite displacements in r²SCAN", "program": "The DFT code for the forces and phonopy 4.13 for the interpolation, with our own scripts for the force constants and sums", "known_error": "In our tests on crystals that r²SCAN makes magnetic metals, the highest optical frequency at Γ, without any longitudinal shift, was typically 4% from the measured one and at worst 19% (12 crystals), but it gave a stable ferromagnet (hcp Co) a large imaginary mode in two programs."}, "notes": ["The force constants are from frozen waves at 6 distinct wavevectors, on a superlattice that is at least 11 Å across. The softest waves were calculated again with more k-points.", "The electrons are smeared by 0.15 eV, which weakens any anomaly that comes from the Fermi surface.", "The sums over the modes are given whether or not the crystal survives to each temperature, and leave out anharmonicity, thermal expansion, the electrons' part and the spins' part.", "The forces are those of its calculated ferrimagnetic order at 0 K.", "The k-points can move a metal's low modes far: in our tests a denser mesh raised one by half in one metal, and made a large imaginary one real in another.", "The spectrum is that of this magnetic state, and weak moments that the real metal lacks could hide an instability.", "An instability that the Fermi surface causes between the calculated wavevectors could be missed, as could a weak one to a uniform strain.", "The Debye temperature is that of a Debye spectrum with the same mean frequency, and can lie far from the usual one, which rests on the sound waves.", "The dispersion's lines are in the reciprocal axes of the conventional cell, and run from Γ up to the wave that doubles the primitive cell. A point with * is interpolated, which is least sure for the lowest branches, and can make a real mode imaginary.", "Wavevectors q are in the reciprocal axes of the conventional cell.", "The remaining notes are on the crystal's structure and ground state.", "r²SCAN binds monovalent Cu in oxides too weakly against divalent Cu and the metal, by about 0.1 eV for each Cu atom in our test against measurement. So it makes Cu₂O unstable against CuO and Cu, though the real one is stable.", "Without a U, r²SCAN can turn an insulating oxide or halide with moments into a metal.", "r²SCAN can give a metal moments that are too large, or that the real one lacks, and can choose the wrong order."], "caution": "Some of these results are doubtful; see the notes after them.", "values": {"has_imaginary_modes": false, "highest_frequency_cm-1": 669, "optical_frequencies_at_gamma_cm-1": [59, 107, 110, 116, 122, 126, 126, 129, 140, 147, 149, 165, 173, 182, 192, 196, 197, 233, 253, 307, 312, 320, 332, 335, 374, 401, 447, 450, 456, 474, 490, 501, 503, 508, 530, 536, 574, 588, 589, 615, 631, 657], "frequencies_at_zone_boundary_cm-1": {"q = (1, 0, 1/2)": [34, 39, 54, 91, 93, 99, 114, 118, 122, 126, 134, 135, 144, 153, 158, 172, 174, 193, 199, 199, 222, 244, 283, 317, 333, 340, 368, 385, 413, 425, 446, 467, 474, 481, 489, 492, 524, 533, 545, 570, 574, 585, 619, 648, 660], "q = (1, 0, 0)": [36, 41, 51, 75, 99, 103, 110, 115, 120, 132, 137, 138, 146, 151, 152, 162, 185, 188, 202, 207, 237, 266, 274, 308, 331, 332, 344, 360, 422, 429, 444, 458, 475, 495, 508, 512, 529, 542, 557, 568, 580, 581, 584, 635, 661], "q = (0, 0, 1/2)": [38, 41, 60, 79, 101, 106, 109, 116, 117, 121, 123, 138, 151, 152, 154, 159, 177, 187, 204, 216, 232, 261, 280, 325, 335, 342, 345, 372, 410, 432, 442, 464, 465, 482, 490, 502, 514, 538, 542, 567, 589, 590, 618, 634, 669], "q = (1/2, 1/2, 0)": [63, 72, 75, 94, 105, 111, 112, 118, 121, 125, 133, 140, 142, 152, 163, 170, 175, 202, 213, 226, 230, 255, 262, 289, 324, 348, 363, 392, 403, 420, 445, 457, 484, 496, 506, 509, 516, 541, 548, 571, 572, 576, 612, 628, 660], "q = (1/2, 1/2, 1/2)": [75, 82, 93, 99, 103, 110, 114, 118, 124, 125, 133, 134, 145, 151, 159, 163, 183, 196, 210, 214, 225, 255, 260, 285, 326, 354, 380, 404, 408, 425, 440, 468, 481, 483, 490, 504, 506, 531, 552, 568, 573, 584, 612, 647, 661]}, "dispersion_cm-1": {"(ζ, 0, 0)": {"ζ = 0": [0, 0, 0, 59, 107, 110, 116, 122, 126, 126, 129, 140, 147, 149, 165, 173, 182, 192, 196, 197, 233, 253, 307, 312, 320, 332, 335, 374, 401, 447, 450, 456, 474, 490, 501, 503, 508, 530, 536, 574, 588, 589, 615, 631, 657], "ζ = 1/2*": [18, 47, 55, 79, 103, 108, 113, 115, 121, 128, 133, 136, 138, 144, 160, 164, 173, 192, 200, 208, 239, 257, 295, 318, 326, 330, 334, 366, 409, 438, 446, 459, 474, 497, 500, 508, 525, 533, 537, 571, 584, 586, 609, 629, 660], "ζ = 1": [36, 41, 51, 75, 99, 103, 110, 115, 120, 132, 137, 138, 146, 151, 152, 162, 185, 188, 202, 207, 237, 266, 274, 308, 331, 332, 344, 360, 422, 429, 444, 458, 475, 495, 508, 512, 529, 542, 557, 568, 580, 581, 584, 635, 661]}, "(0, ζ, 0)": {"ζ = 0": [0, 0, 0, 59, 107, 110, 116, 122, 126, 126, 129, 140, 147, 149, 165, 173, 182, 192, 196, 197, 233, 253, 307, 312, 320, 332, 335, 374, 401, 447, 450, 456, 474, 490, 501, 503, 508, 530, 536, 574, 588, 589, 615, 631, 657], "ζ = 1/2*": [25, 58, 86, 100, 107, 108, 110, 119, 121, 124, 131, 141, 151, 153, 160, 173, 183, 201, 218, 227, 237, 247, 255, 289, 320, 348, 363, 392, 407, 420, 451, 452, 485, 495, 505, 509, 516, 541, 547, 571, 573, 582, 601, 635, 659], "ζ = 1": [36, 41, 51, 75, 99, 103, 110, 115, 120, 132, 137, 138, 146, 151, 152, 162, 185, 188, 202, 207, 237, 266, 274, 308, 331, 332, 344, 360, 422, 429, 444, 458, 475, 495, 508, 512, 529, 542, 557, 568, 580, 581, 584, 635, 661]}, "(0, 0, ζ)": {"ζ = 0": [0, 0, 0, 59, 107, 110, 116, 122, 126, 126, 129, 140, 147, 149, 165, 173, 182, 192, 196, 197, 233, 253, 307, 312, 320, 332, 335, 374, 401, 447, 450, 456, 474, 490, 501, 503, 508, 530, 536, 574, 588, 589, 615, 631, 657], "ζ = 1/4*": [18, 46, 56, 74, 103, 110, 113, 116, 121, 121, 127, 137, 138, 152, 160, 166, 169, 192, 200, 212, 232, 259, 295, 325, 330, 335, 338, 373, 400, 440, 444, 464, 470, 484, 486, 505, 519, 537, 537, 569, 589, 589, 617, 632, 664], "ζ = 1/2": [38, 41, 60, 79, 101, 106, 109, 116, 117, 121, 123, 138, 151, 152, 154, 159, 177, 187, 204, 216, 232, 261, 280, 325, 335, 342, 345, 372, 410, 432, 442, 464, 465, 482, 490, 502, 514, 538, 542, 567, 589, 590, 618, 634, 669]}}, "density_of_states": {"bin_width_cm-1": 40, "percent_of_modes": [1, 5, 13, 15, 7, 6, 4, 3, 6, 4, 4, 6, 9, 5, 7, 3, 3]}, "mean_frequency_cm-1": 312, "mean_frequency_by_element_cm-1": {"Cu": 193, "O": 449}, "debye_temperature_of_the_mean_frequency_K": 599, "widest_gap_cm-1": 9, "branch_groups": [{"branches": 43, "range_cm-1": [0, 619], "kinetic_energy_percent": {"Cu": 55, "O": 45}}, {"branches": 1, "range_cm-1": [628, 648], "kinetic_energy_percent": {"O": 89, "Cu": 11}}, {"branches": 1, "range_cm-1": [657, 669], "kinetic_energy_percent": {"O": 92}}], "zero_point_energy_meV_per_atom": 58.1, "vibrational_free_energy_meV_per_atom": {"50 K": 58, "100 K": 55, "200 K": 44, "298 K": 24, "600 K": -75, "1000 K": -262}, "vibrational_entropy_J_per_K_mol_atoms": {"50 K": 2.1, "100 K": 6.8, "200 K": 15.8, "298 K": 23.2, "600 K": 38.6, "1000 K": 50.8}, "isochoric_heat_capacity_J_per_K_mol_atoms": {"50 K": 4.3, "100 K": 9.7, "200 K": 16.5, "298 K": 20.0, "600 K": 23.5, "1000 K": 24.4}, "isochoric_specific_heat_at_298_K_J_per_g_K": 0.484, "mean_on_site_force_constant_N_per_m": {"Cu": 203, "O": 210}, "rms_displacement_along_one_axis_at_298_K_Å": {"Cu": 0.101, "O": 0.103}, "rms_displacement_along_one_axis_at_0_K_Å": {"Cu": 0.044, "O": 0.056}, "rms_displacement_by_axis_at_298_K_Å": {"Cu": {"a": 0.094, "b": 0.103, "c": 0.097}, "O": {"a": 0.091, "b": 0.107, "c": 0.096}}}, "structure": {"cell": {"a": 11.775, "b": 5.762, "c": 5.724, "beta": 120.57}, "sites": [["Cu", "2a", 0, 0, 0], ["Cu", "2a", 0.2394, 0, 0.4792], ["Cu", "2a", 0.4833, 0, 0.0041], ["Cu", "2a", 0.7452, 0, 0.5123], ["Cu", "4b", 0.2365, 0.2459, 0.0183], ["Cu", "4b", 0.4941, 0.25, 0.5019], ["O", "2a", 0.0627, 0, 0.369], ["O", "2a", 0.2993, 0, 0.9114], ["O", "2a", 0.4199, 0, 0.6184], ["O", "2a", 0.5601, 0, 0.3906], ["O", "2a", 0.6704, 0, 0.1207], ["O", "2a", 0.8089, 0, 0.8906], ["O", "2a", 0.932, 0, 0.6249]], "relaxed_in": "r²SCAN", "starting_structure": "a calculated one from the Materials Project"}, "ground_state": {"method": "r²SCAN", "program": "dft", "energy_above_hull_meV_per_atom": 76, "magnetic_order": "ferrimagnetic", "kind_of_order_is_decided_in_this_method": false}, "notes_on_the_results": {"notes": ["The zone's boundary is listed only where a wave doubles the cell. The softest mode there has 73% of its kinetic energy on Cu and 27% on O, and moves the atoms mostly along b.", "It's calculated as a metal, without LO–TO splitting, so if the real crystal has a gap, the top of each band of modes may be too low.", "The remaining notes are on the crystal's structure and ground state.", "The magnetic order is undecided, since the lowest states are too close to rank with confidence."]}, "run_times": {"this_property": ["r²SCAN single point, 320 runs (spin-polarised): from 29 s (15 atoms, 256 k-points) to 4.8 min (30 atoms, 300 k-points) on 16 vCPUs, summing to 11 h.", "phonopy, phonon spectrum and thermal properties from given force constants (15 atoms): 3 s on 4 vCPUs (Intel Xeon).", "phonopy, phonon density of states from given force constants (15 atoms): 2 s on 4 vCPUs (Intel Xeon).", "phonopy, phonon dispersion from given force constants (15 atoms): 2 s on 4 vCPUs (Intel Xeon).", "Together these used 175 vCPU-hours."]}}